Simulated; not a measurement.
{"formula": "TiAsSe", "space_group": "Immm", "property": "surface energy and work function", "of": {"face": "(0 0 1)", "termination": "Se, with Ti at 1.94 Å beneath it as cut"}, "method": {"name": "r²SCAN on a slab", "program": "dft", "known_error": "In our r²SCAN tests, work functions were 0.2 eV too low on average and up to 0.7 (37 faces of 16 crystals), and five elements' mean surface energies within 21% of measurement; compounds' are untested."}, "notes": ["The surface stress is rough: in our test on one face of a metal, it went from 0.8 to 1.9 N/m with the mesh and the thickness.", "The cut isn't flat, but goes round some atoms.", "The cut breaks 22.5 Ti–Se (2.73 Å) bonds per nm², for the two new faces together.", "The slab is bare and stoichiometric. A learned potential (PET-OMat) chose its cut and starting positions, from which r²SCAN relaxed it. A reconstruction may have been missed, and no other thickness was tried."], "caution": "Some of these results are doubtful; see the notes after them.", "values": {"surface_energy_J_per_m2": 1.06, "work_function_eV": 5.59, "tensile_surface_stress_averaged_over_directions_N_per_m": 0.9, "outer_atoms_move_out_from_slab_middle_A": {"Se": -0.42}}, "structure": {"cell": {"a": 3.492, "b": 5.086, "c": 12.191}, "sites": [["Ti", "4i", 0, 0, 0.3703], ["As", "4g", 0, 0.2432, 0], ["Se", "4j", 0.5, 0, 0.2116]], "relaxed_in": "r²SCAN", "starting_structure": "a calculated one from the Alexandria database", "slab": {"atoms": 36, "thickness_A": 18.3, "surface_cell": {"a": 5.09, "b": 6.98, "gamma": 90.0}}}, "ground_state": {"method": "r²SCAN", "program": "dft", "energy_above_hull_meV_per_atom": 20, "magnetic_order": "none"}, "notes_on_the_results": {"notes": ["Relaxing doubles the face's cell.", "It moves Se atoms by up to 1.0 Å, so the values are of a face that has rearranged, and may no longer end as it was cut."]}, "run_times": {"this_property": ["The learned potential PET-OMat, first guess at the structure, which DFT may not use (6 atoms): 9 s on 4 vCPUs (AMD EPYC).", "The learned potential PET-OMat, screening and relaxations of candidate slabs, 3 runs (at most 112 atoms): from 30 s (1 face) to 90 s (13 faces) on 16 vCPUs, summing to 2.6 min.", "r²SCAN relaxation in a fixed cell, 3 runs (cell with vacuum): from 26 s (30 atoms, 33 k-points, 5 steps) to 2.3 min (36 atoms, 48 k-points, 6 steps) on 16 vCPUs (Intel Xeon), summing to 3.4 min.", "r²SCAN single point, 5 runs: from 25 s (12 atoms, 968 k-points) to 86 s (36 atoms, 88 k-points, cell with vacuum) on 16 vCPUs (Intel Xeon), summing to 4.2 min.", "r²SCAN single point (6 atoms, 1,792 k-points): 2.1 min on 4 vCPUs (Intel Xeon).", "Together these used 2.9 vCPU-hours.", "These runs were for 3 cuts of its faces together."]}}